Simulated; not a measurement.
{"film": "amorphous In–Ga oxide (In:Ga = 1:5)", "defect": "an oxygen vacancy", "method": "Plane-wave PAW DFT in VASP 6.6.1, with the potentials In_d, Ga_d_GW, Zn, O and H, at 450 eV, in a periodic amorphous cell of about 72 metal atoms, made self-consistent at the one k-point (¼, ¼, ¼). Each run begins with a rough one in PBEsol, which in a charged cell gives a BRMIX warning, as it starts from neutral atoms. Every run is a single point at a structure that r²SCAN relaxed in our DFT code, in a cell that a learned potential had quenched. A defect's structure is a minimum from a search about one site. It needn't be the lowest there, nor its charge the stable one. The cell has one defect for about 100 O, and a uniform background cancels any charge. Its O are matched to the perfect film's by the least movement, which also names any vacant site, and a distance from the defect is from the nearest of that site and its H. r²SCAN and LAK are meta-GGAs, and HSE06 is a screened hybrid. A shift is a core electron's binding energy, as XPS sees it, less its element's mean in the perfect cell. An initial-state shift has no hole, and is that of the depth of r²SCAN's 1s level, for the metals too. A shift with the hole comes from the cost in total energy of taking an electron from one atom's O 1s, In 3d, Ga 2p or Zn 2p shell and out of the cell, while the valence electrons relax, without spin, and the atoms and the other core electrons are held. That cost less the 1s level's depth is set against its mean over eight O, or two atoms of that metal, drawn at random from the perfect cell, and the difference is added to the initial-state shift. A defect's cell is aligned with the perfect one on the levels of the half of the atoms that lie furthest from the defect. The atoms described are any hydroxyl's O, the nearest metal to any H on metal and, where electrons are trapped, the nearby metal or pair of metals whose spheres gain most s electrons in r²SCAN. Beside an H, those must also match the metals that hold the electrons in our DFT code. If that leaves no O or no metal, the most changed one is added, which is that within 4 Å whose 1s level the defect moves most, up or down. In, Ga and Zn count as bonded to O within 2.65, 2.35 and 2.5 Å, and to H within 2.45, 2.2 and 2.25, and H to O within 1.3.", "film's_making": "The film is modelled by 8 cubic, periodic and stoichiometric cells of 180 atoms, with no surface and no hydrogen of their own. A learned potential cooled each from a melt, at 10 K/ps from 1,900 to 700 K, at no pressure. r²SCAN relaxed the cells to zero pressure, though a cube keeps a shear stress of about 1 GPa, and aged them: it put a vacancy (neutral, and +2) or a proton at each O, or a hydride beside each metal atom, relaxed, undid that and relaxed again, and kept any form that was over 0.04 eV lower with no O–O or metal–metal bond. A wider search can still find lower ones. A sputtered or ALD film isn't made so, and its structure may differ.", "known_errors": "An initial-state shift can have the wrong sign beside a defect: in our first 450 or so defects, r²SCAN's hole added 0.4 to 1.0 eV at a hydroxyl, and took 0.3 to 1.0 eV from a metal with trapped electrons, 0.2 ± 0.1 from a hydride's metal and 0.1 ± 0.2 from an O beside a vacancy. Beside a charged defect that was alone, with no free carriers, the shifts would be roughly 0.2 eV higher for each positive charge and lower for each negative one, which can be 100% of them, and that isn't added. The few drawn atoms leave the zero of the shifts with a hole unsure by about 0.04 eV, or 8% of a shift of 0.5 eV. In five defects' cells, a cutoff of 600 eV or four k-points moved r²SCAN's shifts by at most 0.01 eV, or 2% of their mean size. Between gases, such shifts were within about 5% of those of PySCF with all electrons, though each metal had only two or three gases. No larger cell was tried, and no second code has repeated a film.", "lab_check": "Against hydroxyls' measured O 1s shifts in eight crystalline hydroxides and oxyhydroxides, r²SCAN's were 14% (0.16 eV) off on average, mostly too small, which passes our bar of 25%. LAK's and HSE06's were 12% off. In amorphous InGaZnO₄, ZnGa₂O₄ and ZnAl₂O₄, seven separations of O 1s from a metal's line, less the same in that metal's own oxide, were 92% (0.23 eV) off in r²SCAN, which misses that bar, though the sources themselves scatter by 0.1 to 0.3 eV. The shifts of metal–metal bonds in GaSe and InSe had the right sign and were 33% too small, but are too few for a test. No shift at a vacancy or a hydride was checked.", "series": "XPS shifts: oxygen vacancies in amorphous In–Ga oxide (In:Ga = 1:5)", "cell": {"name": "cell 2, site 98", "atoms_with_no_defect": "In12 Ga60 O108", "side_Å": 12.98, "film's_density_g/cm³": 5.5}, "charge": "+2", "metals_about_the_vacant_site_in_the_perfect_film": "Ga3", "atoms_within_4_Å_of_the_defect_or_described_below,_by_their_numbers_in_this_cell,_xyz_in_Å": "the vacant site: 0.00 0.00 0.00; O 77: 1.79 0.26 0.41; Ga 62: 1.00 1.88 0.23; O 79: 0.05 -2.30 -0.84; O 178: -2.42 0.34 0.57; Ga 66: -0.63 -1.22 -2.18; O 161: -1.30 0.51 -2.25; Ga 38: -1.67 -0.79 1.90; O 95: -0.65 2.84 -0.11; O 81: -0.29 -0.26 3.02; O 119: 1.48 1.42 -2.30; Ga 41: -2.13 2.15 0.87; O 133: 0.93 2.50 2.00; Ga 67: 1.90 -2.61 -1.04; O 82: -1.29 -2.59 1.78; O 72: 0.84 -0.93 -3.19; Ga 36: 3.21 0.00 1.52; Ga 44: -0.03 1.39 -3.37; Ga 21: 2.57 -0.11 -2.79; O 104: 2.37 3.03 -0.32; O 120: -3.32 -2.17 -0.43; O 75: 3.21 -1.52 -1.83", "about_this_form": ["A wider search in r²SCAN has since found a lower form at this site and charge.", "The film doesn't go back once this defect is undone, so its changes include a lasting rearrangement."], "atoms": [{"line": "O 1s of atom 79", "is": "the most changed O within 4 Å", "neighbours_(and_how_many_O_each_metal_has)": "Ga at 1.84 Å (4 O), Ga at 1.89 Å (4 O), In at 2.20 Å (5 O)", "from_the_defect_Å": 2.44, "in_the_perfect_film": "Ga at 1.85 Å (4 O), Ga at 1.96 Å (5 O), In at 2.13 Å (5 O)", "moved_from_there_Å": 0.29, "initial-state_shift_in_r²SCAN_eV": 0.44, "of_which_the_change_from_the_perfect_film_eV": 0.76, "shift_with_the_hole_eV": {"r²SCAN": 0.35, "LAK": 0.38, "HSE06": 0.38}}, {"line": "Ga 2p of atom 41", "is": "the most changed metal within 4 Å", "neighbours": "O at 1.85, 1.86, 1.88 and 1.90 Å; nearest metal Ga at 2.77 Å", "from_the_defect_Å": 3.15, "in_the_perfect_film": "O at 1.85, 1.86, 1.88 and 1.89 Å; nearest metal Ga at 2.74 Å", "moved_from_there_Å": 0.06, "initial-state_shift_in_r²SCAN_eV": 0.56, "of_which_the_change_from_the_perfect_film_eV": 0.29, "shift_with_the_hole_eV": {"r²SCAN": 0.56, "LAK": 0.54, "HSE06": 0.59}}], "other_atoms_within_4_Å": {"columns": "the atom (and its neighbours), its distance from the defect in Å, its initial-state shift in r²SCAN, and the change in that from the perfect film, in eV", "rows": ["O 77 (Ga2, was Ga3) 1.85 -0.69 0.01", "Ga 62 (4 O, was 5 O) 2.14 0.04 0.11", "O 178 (Ga3) 2.51 1.11 0.53", "Ga 66 (4 O, was 5 O) 2.58 0.28 0.23", "O 161 (Ga3) 2.65 0.54 0.49", "Ga 38 (4 O) 2.65 0.30 0.06", "O 95 (Ga3) 2.91 0.71 0.52", "O 81 (InGa2) 3.04 -0.39 -0.14", "O 119 (Ga3) 3.08 -0.15 -0.14", "O 133 (InGa2) 3.34 -0.42 -0.10", "Ga 67 (4 O) 3.39 0.01 0.08", "O 82 (InGa2) 3.40 0.12 0.14", "O 72 (Ga3) 3.43 -0.62 -0.33", "Ga 36 (4 O) 3.55 0.06 -0.06", "Ga 44 (4 O) 3.65 -0.05 0.02", "Ga 21 (5 O) 3.79 -0.35 -0.21", "O 104 (Ga3) 3.87 0.35 0.48", "O 120 (InGa2) 3.99 0.58 0.23", "O 75 (Ga3) 3.99 -0.41 -0.05"]}, "initial-state_shifts_in_r²SCAN_of_the_cell's_107_O": {"mean_change_from_the_perfect_film_of_the_13_within_4_Å_eV": 0.18, "greatest_eV": {"here": 1.11, "at_the_same_sites_in_the_perfect_film": 1.13}, "number_over_+0.8_eV": {"here": 4, "at_the_same_sites_in_the_perfect_film": 2}}, "rough_addition_to_the_shifts_beside_the_defect_if_it_were_alone,_with_no_background_or_free_carriers,_as_a_point_charge_in_the_film's_calculated_static_permittivity_eV": 0.44, "mean_seconds_for_one_hole_on_16_vCPUs,_with_the_last_two_starting_from_r²SCAN's_orbitals": {"the start in PBEsol": 274, "r²SCAN": 431, "LAK": 494, "HSE06": 2796}, "run_times": ["r²SCAN ground state, with core levels and field gradients, in VASP, 2 runs (179 to 180 atoms): 622 to 644 s each on 16 vCPUs (Intel Xeon).", "single points with a core hole in r²SCAN, then LAK, then HSE06, in VASP, 2 runs (179 atoms): 3,325 to 4,667 s each on 16 vCPUs (AMD EPYC, Intel Xeon).", "LAK ground state, with core levels and field gradients, in VASP (179 atoms): 989 s on 16 vCPUs (AMD EPYC).", "HSE06 ground state, with core levels and field gradients, in VASP (179 atoms): 3,824 s on 16 vCPUs (AMD EPYC)."]}